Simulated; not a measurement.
{"property": "capture of carriers at a defect's level", "host": "crystalline InGaZnO₄, with Ga and Zn ordered in rows", "formula": "InGaZnO4", "space_group": "P2/m", "defect": "Si on a site of Ga next to Zn on a site of Ga", "symbol": "Si_Ga–Zn_Ga", "level": "(+1/0)", "series": ["Capture at the levels of Si_Ga–Zn_Ga in crystalline InGaZnO₄, with Ga and Zn ordered in rows", "Capture at the (+1/0) level of Si_Ga in crystalline InGaZnO₄, with Ga and Zn ordered in rows, alone and with a neighbouring defect", "Capture at the (+1/0) level of Zn_Ga in crystalline InGaZnO₄, with Ga and Zn ordered in rows, alone and with a neighbouring defect"], "method": "Every value is calculated by DFT, and not measured, in our plane-wave PAW DFT code. Each is under its method's name: the screened hybrid HSE06; DD-r²SCAN, which is r²SCAN with a share of 1/ε∞ = 0.247 of unscreened exact exchange; the middle-range hybrid HISS; or plain r²SCAN, whose gap is too narrow. The cell has 168 sites, on r²SCAN's lattice, with one mean-value k-point and smooth cutoffs centred on 510 eV (HSE06 and HISS) and 540 eV (DD-r²SCAN and r²SCAN). Each charge's start came from a search of many sites, shapes and spins in r²SCAN and HSE06, on an earlier build. HSE06 relaxed those starts. To find two states that a downhill path joins, one charge's structure is then given the other charge and relaxed. Each method relaxed both states at those spins, and followed each along the line through the minima, with closed shells kept unpolarised. Lower electronic states were searched for at both minima's structures, and not at the other points. The points take a looser SCF tolerance than the default, which moved a test's energy by under 0.2 meV. Where the carrier leaves its orbital on the defect, the difference of the two curves is extended as a straight line. Levels have Kumagai and Oba's correction (Phys. Rev. B 89, 195205), and count from that method's own band edges. The ions beyond the cell are added, as a second vibration that a point charge displaces, to the relaxation energies, Huang–Rhys factors, light, barriers and cross-sections. Cross-sections follow Alkauskas, Yan and Van de Walle (Phys. Rev. B 90, 075202), on each method's anharmonic curves. All take HSE06's electron–phonon coupling with the bands within 26 meV of the edge, uncorrected for the cell's charge, and a point charge's Sommerfeld factor at HSE06's harmonic mean mass. That analysis is by our own code. There is no spin–orbit coupling, dispersion term, vibrational entropy or narrowing of the gap by vibrations.", "lab_check": {"result": "This kind missed most of the marks that were set before it was compared with measurements. Only its levels passed. The figures are HSE06's, mostly for Si, Ge and GaN, and no gate oxide or silicon nitride was checked.", "levels": "Passed in HSE06 and DD-r²SCAN, and missed in the other two. 55 of 57 were found, and missed by 0.13 eV on average (10% of the gap), and by up to 0.67. DD-r²SCAN's missed by 0.13, HISS's by 0.18 and r²SCAN's by 0.28. Differences within a host missed by 0.14 eV, which is 90% of their mean size, though those over 0.2 eV had the right sign in 93% of pairs. The only three in oxides (Ga₂O₃ and ZnO) were all about 0.4 eV too shallow (34 to 71% of their depth). HSE06's gaps of GaN and AlN are 8% too narrow, and the other hybrids' 5 to 16% too wide. Oxides' gaps may be further off.", "relaxation_energies": "Missed. 20 were too large by 0.17 eV on average (53% of the measured mean), as an offset and not a factor, and the other hybrids' were larger still. In GaN about 0.07 eV of that comes from how the measured ones are defined. Changes within a host were good to 28%, and those over 0.1 eV had the right sign in 96% of pairs. Ten phonon energies were 37% too low, largely as they leave out the ions beyond the cell.", "light": "Missed. All 16 energies were too low, by 0.45 eV on average (17%; DD-r²SCAN's missed by 12% and HISS's by 11%) and by up to 1.3 in ZnO, though changes over 0.2 eV within a host all had the right sign. Ten widths in GaN were within 11% on average, but their order was unreliable.", "cross_sections": "Missed badly. 30 of 44 got a value. The 16 that release under three times their relaxation energy were off by a median factor of 10, and by up to 10⁵. The other 14 were off by a median factor of about 6,000, and by up to 10¹⁰ or more, nearly all too low, as were all 7 at attractive centres.", "barriers": "Missed. The cross-sections' own had a value for only 11, which missed by 0.02 eV on average, or as much as their size. Of the 16 classical barriers on the curves, 8 were under 0.1 eV, and the rest were 0.12 to 2.3 eV. So a high barrier or a small cross-section here doesn't show that the real capture is slow."}, "known_error": "A random sample, of 69 levels of 25 defects, was repeated in HSE06 in a cell about twice as large, at one k-point. In gaps over 2 eV the levels moved by 0.3% of the gap on average, the relaxation energies by 1.5% of their mean and the barriers by 5% of theirs. In narrower gaps those were 1.3%, 7% and 27%, the last mostly in a few cases. Cross-sections typically moved under twofold, but at worst by over 10⁵ (in Ge). By the later, fuller set of those repeats, about one in nine distances between the minima, and one in seven Huang–Rhys factors, moved by 10% or more. Searching 26 crossings in all coordinates changed their barriers by about 20% of their mean, and lowered 5 by over 0.1 eV. In a small cell, VASP's HSE06 repeated 172 sums of the two relaxation energies to 0.3% of their mean in the wider gaps, and to 0.5% in the narrower. In one more it ended in another electronic state, and was 55% higher. A barrier that rests on an extended curve is rough. Searching 61 defects again, with three times the random moves, found a lower state at 7 of their 183 stable charges (4%).", "definitions": "Q is the mass-weighted distance along the straight line from the higher charge's minimum (x = 0) to the lower's (x = 1). A charge's relaxation energy is its energy at the other's structure above its own minimum. Its phonon energy is from the cell's curvature along Q about that minimum, and its Huang–Rhys factor counts the phonons in its relaxation. A barrier on the curves is the least classical energy at which the two states meet, with the carrier at its band's edge. Tunnelling or a crossing off the line can make a real activation energy far lower, and a repulsive centre's field adds to it. Marcus's is (released − λ)²/4λ, for the mean relaxation energy λ, where the two are within twofold. A capture is inverted if it releases more than the final charge's relaxation energy. Light's energies are vertical ones, between the level and that band's edge. They're given where they lie in the gap and both charges keep the carrier on the defect, and don't show that it glows. A width is at half height, for a Gaussian. It takes one vibration along the line for all those in the cell, and so is narrower than they would give wherever soft and stiff ones both take part. A cross-section is for direct capture by many phonons alone, into one final structure, and is the coefficient over √(3kT/m), with the density-of-states mass. It leaves out capture through excited or hydrogen-like states, other vibrations, Auger capture and light, so a real one can be far larger. The carrier is taken to be in its band, though many oxides trap holes by themselves. A host's atom between the sites, with an empty site beside it, has sometimes just swung aside by about 1 Å, with its bonds whole. A small v is a vacancy.", "notes_with_values_in_HSE06_unless_they_name_another_method": ["Some of these results are doubtful; see the notes after them."], "band_gap_eV": {"HSE06": 3.02, "DD-r²SCAN": 4.08, "HISS": 4.04, "r²SCAN": 1.79}, "level_above_valence_band_eV": {"HSE06": 0.32, "DD-r²SCAN": 0.96, "HISS": 0.84, "r²SCAN": -0.07}, "distance_between_the_minima_u½Å": {"HSE06": 2.86, "DD-r²SCAN": 3.19, "HISS": 3.27, "r²SCAN": 0.88}, "longest_move_of_an_atom_Å": {"HSE06": 0.15, "DD-r²SCAN": 0.17, "HISS": 0.18, "r²SCAN": 0.06}, "part_of_each_relaxation_energy_from_ions_beyond_the_cell_eV": 0.26, "states": [{"charge": 1, "net_spin_μB": 1, "structure_in_HSE06": "One Si lies 0.31 Å from a 5-fold site of Ga, with 4 O at 1.64 to 1.67 Å. One Zn lies on a 5-fold site of Ga, with 5 O at 1.95 to 2.17 Å. Those two atoms are 3.19 Å apart.", "relaxation_is_a_rough_one_from_an_extended_curve_in": "HSE06 and r²SCAN", "relaxation_energy_eV": {"HSE06": 0.66, "DD-r²SCAN": 0.88, "HISS": 1.06, "r²SCAN": 0.37}, "phonon_energy_meV": {"HSE06": 24, "DD-r²SCAN": 26, "HISS": 27, "r²SCAN": 30}, "Huang_Rhys_factor": {"HSE06": 20.0, "DD-r²SCAN": 27.0, "HISS": 33.0, "r²SCAN": 7.1}}, {"charge": 0, "net_spin_μB": 0, "structure_in_HSE06": "One Si lies 0.30 Å from a 5-fold site of Ga, with 4 O at 1.63 to 1.67 Å. One Zn lies on a 5-fold site of Ga, with 5 O at 1.98 to 2.22 Å. Those two atoms are 3.30 Å apart.", "relaxation_energy_eV": {"HSE06": 1.12, "DD-r²SCAN": 1.3, "HISS": 1.39, "r²SCAN": 0.39}, "phonon_energy_meV": {"HSE06": 31, "DD-r²SCAN": 31, "HISS": 31, "r²SCAN": 37}, "Huang_Rhys_factor": {"HSE06": 31.0, "DD-r²SCAN": 37.0, "HISS": 40.0, "r²SCAN": 7.2}}], "electron_capture": {"reaction": "Si_Ga–Zn_Ga(+1) + e⁻ → Si_Ga–Zn_Ga(0)", "centre": "attractive", "energy_released_eV": {"HSE06": 2.7, "DD-r²SCAN": 3.13, "HISS": 3.2, "r²SCAN": 1.86}, "Marcus's_barrier_eV": {"HSE06": 0.93, "DD-r²SCAN": 0.95, "HISS": 0.81, "r²SCAN": 1.46}, "emitted_light_eV": {"HSE06": 1.58, "DD-r²SCAN": 1.83, "HISS": 1.82, "r²SCAN": 1.47}, "its_width_at_0_K_eV": {"HSE06": 0.51, "DD-r²SCAN": 0.52, "HISS": 0.53, "r²SCAN": 0.37}, "absorbed_light_that_frees_the_carrier_eV": {"DD-r²SCAN": 4.01}, "doubts_on_the_cross_section": "An attractive centre often captures much faster through its hydrogen-like states.", "direct_multiphonon_cross_section_at_300_K_cm²": {"HSE06": 8.4e-22, "DD-r²SCAN": 1.8e-23, "HISS": 3.2e-23, "r²SCAN": "under 1e-24"}, "its_range_among_the_hybrids_in_decades": 1.7, "in_HSE06": {"coupling_eV_per_u½Å": 0.0042, "coupling_taken_at": "Si_Ga–Zn_Ga(+1)", "Sommerfeld_factor_at_300_K": 6.9, "coefficient_at_300_K_cm³_per_s": 2e-14, "cross_section_cm²": {"150 K": 2.6e-23, "450 K": 1.1e-20}, "its_activation_energy_near_300_K_eV": 0.16}}, "hole_capture": {"reaction": "Si_Ga–Zn_Ga(0) + h⁺ → Si_Ga–Zn_Ga(+1)", "centre": "neutral", "energy_released_eV": {"HSE06": 0.32, "DD-r²SCAN": 0.96, "HISS": 0.84, "r²SCAN": -0.07}, "barrier_rests_on_an_extended_curve_in": "HSE06, DD-r²SCAN, HISS and r²SCAN", "barrier_on_the_curves_eV": {"HSE06": 0.06, "DD-r²SCAN": 0.0, "HISS": 0.02}, "Marcus's_barrier_eV": {"HSE06": 0.09, "DD-r²SCAN": 0.0, "HISS": 0.03, "r²SCAN": 0.13}, "emitted_light_eV": {"DD-r²SCAN": 0.07}, "absorbed_light_that_frees_the_carrier_eV": {"HSE06": 1.44, "DD-r²SCAN": 2.25, "HISS": 2.22, "r²SCAN": 0.32}, "direct_multiphonon_cross_section_at_300_K_cm²": {"HSE06": 1.8e-15, "DD-r²SCAN": 1.5e-14, "HISS": 5.7e-15, "r²SCAN": 4.5e-18}, "its_range_among_the_hybrids_in_decades": 0.9, "in_HSE06": {"coupling_eV_per_u½Å": 0.019, "coupling_taken_at": "Si_Ga–Zn_Ga(+1)", "Sommerfeld_factor_at_300_K": 1.0, "coefficient_at_300_K_cm³_per_s": 1.5e-08, "cross_section_cm²": {"150 K": 1.6e-15, "450 K": 2e-15}, "its_activation_energy_near_300_K_eV": 0.01}}, "agreement_between_methods": {"the_level_lies": {"in the gap's lower half": "HSE06, DD-r²SCAN and HISS", "outside the gap": "r²SCAN"}, "the_lower_barrier_on_the_curves_is": {"the hole's": "HSE06, DD-r²SCAN, HISS and r²SCAN"}, "the_electron's_capture_is": {"inverted": "HSE06, DD-r²SCAN, HISS and r²SCAN"}, "the_hole's_capture_is": {"not inverted": "HSE06, HISS and r²SCAN", "inverted": "DD-r²SCAN"}, "range_of_λ_among_the_hybrids_as_percent_of_its_mean": 31}, "atoms_in_HSE06": {"orbital_that_takes_the_carrier": "By Löwdin's projections at x = 0.5 and one k-point, which can make like atoms differ, it has 56% on O7 (mostly p), 7% on O11 (mostly p) and 5% on O10 (mostly p), and 6% on the half of the atoms that is furthest from the defect.", "bonds_and_near_distances_that_change_most_Å_from_+1_to_0": ["Zn2–O7 2.513 → 2.232", "O7–Zn1 2.154 → 2.009", "Zn3–O7 2.057 → 1.955", "Zn2–O12 1.939 → 2.036", "Ga1–O7 1.942 → 1.854", "O1–Zn1 2.061 → 2.144"], "columns": "atom | place at x = 0, in Å from the defect's middle | move to x = 1, in Å | moments at x = 0 and 1, in μB | Bader charges likewise", "nearest_atoms": ["Si1 | 0.76 -1.39 0.13 | -0.01 0.02 -0.01 | 0.00 0.00 | 3.29 3.29", "Zn1 | -0.76 1.39 -0.13 | -0.11 0.09 -0.03 | 0.00 0.00 | 1.37 1.36", "O1 | -0.63 -0.66 -0.31 | -0.01 0.02 -0.02 | 0.00 0.00 | -1.53 -1.54", "O2 | 2.12 -0.57 -0.26 | 0.00 0.00 -0.01 | 0.00 0.00 | -1.54 -1.54", "O3 | 0.82 -3.01 -0.27 | 0.00 0.01 0.00 | 0.00 0.00 | -1.53 -1.53", "O4 | 0.73 -1.38 1.80 | -0.01 0.01 -0.01 | 0.00 0.00 | -1.52 -1.52", "O5 | 0.81 2.47 -0.55 | -0.02 0.00 -0.01 | 0.00 0.00 | -1.32 -1.32", "O6 | -0.93 1.48 1.85 | 0.02 -0.01 0.01 | 0.02 0.00 | -1.30 -1.31", "O7 | -2.58 2.54 -0.29 | 0.00 -0.03 -0.13 | 0.75 0.00 | -0.84 -1.33", "O8 | -0.92 1.48 -2.30 | 0.05 -0.02 -0.09 | 0.02 0.00 | -1.31 -1.33", "O9 | 0.80 -1.33 -2.58 | 0.01 -0.01 0.00 | 0.00 0.00 | -1.33 -1.33", "Zn2 | -2.57 2.40 -2.80 | 0.00 0.03 0.15 | 0.02 0.00 | 1.35 1.36", "Zn3 | -4.31 1.44 -0.10 | 0.09 0.06 0.00 | 0.01 0.00 | 1.36 1.35", "Ga1 | -2.55 4.48 -0.14 | 0.00 -0.12 -0.03 | 0.00 0.00 | 1.99 1.98", "O10 | -4.18 1.52 1.86 | -0.03 -0.01 0.03 | 0.04 0.00 | -1.29 -1.31", "O11 | -2.52 4.31 -2.27 | 0.00 0.09 -0.11 | 0.06 0.00 | -1.31 -1.34", "O12 | -2.62 2.43 -4.74 | 0.00 0.00 0.05 | 0.01 0.00 | -1.31 -1.30"]}, "curves_in_HSE06": {"columns": "x | Q in u½Å | the cell's energy in eV above its own minimum, of Si_Ga–Zn_Ga(+1) | of Si_Ga–Zn_Ga(0). Brackets mark a point that the curve leaves out, as one charge's electrons are changing their state there or before it, and a dash one that wasn't obtained.", "points": ["-1.96 | -5.59 | 2.601 | 6.400", "-1.45 | -4.14 | 1.403 | 4.597", "-0.97 | -2.77 | 0.611 | 3.081", "-0.52 | -1.49 | 0.170 | 1.901", "0.00 | 0.00 | 0.000 | 0.854", "0.25 | 0.71 | 0.034 | 0.490", "0.50 | 1.43 | 0.121 | 0.223", "0.75 | 2.14 | 0.231 | 0.057", "1.00 | 2.86 | (0.336) | 0.000", "1.39 | 3.98 | (0.567) | 0.151", "1.78 | 5.08 | – | 0.617", "2.16 | 6.16 | – | 1.422", "2.53 | 7.22 | – | 2.631"]}, "host_crystal": {"primitive_cell_Å": ["6.6346 0.0248 0.0275", "-1.6479 2.8543 0.0000", "1.6985 0.9806 8.6074"], "supercell_matrix": [[-2, -3, 1], [0, 3, -1], [-1, -3, -1]], "nearest_image_Å": 13.2, "means_over_directions_in_r²SCAN": {"optical_permittivity": 4.05, "static_permittivity": 11.9, "mean_longitudinal_optical_phonon_meV": 70}, "masses_of_one_band_and_valley_in_HSE06": {"electron": {"density_of_states": 0.25, "harmonic_mean": 0.25}, "hole": {"density_of_states": 2.1, "harmonic_mean": 1.7}}}, "notes_on_the_results": {"notes_with_values_in_HSE06_unless_they_name_another_method": ["In DD-r²SCAN and HISS the carrier changes its orbital on the defect between the minima. The curves keep to one orbital, so barriers beyond that change are less sure.", "In r²SCAN the level lies outside the gap, so one of the two charges would give up its carrier to a band."]}, "run_times": ["HSE06 relaxation and search for lower electronic states in our DFT code, 3 runs (168 atoms): 27 to 30 s each on one H100.", "HSE06 in our DFT code: both charges' relaxations, the points of both curves, and the searches for lower electronic states (168 atoms): 210 s on one H100.", "HSE06 relaxation of the perfect supercell, and band edges in the primitive cell, in our DFT code (168 atoms): 20 s on one H200.", "HSE06 electron–phonon couplings with the band edges in our DFT code (168 atoms): 190 s on one H100.", "DD-r²SCAN in our DFT code: both charges' relaxations, the points of both curves, and the searches for lower electronic states (168 atoms): 311 s on one H100.", "DD-r²SCAN relaxation of the perfect supercell, and band edges in the primitive cell, in our DFT code (168 atoms): 27 s on one H200.", "HISS in our DFT code: both charges' relaxations, the points of both curves, and the searches for lower electronic states (168 atoms): 300 s on one H100.", "HISS relaxation of the perfect supercell, and band edges in the primitive cell, in our DFT code (168 atoms): 41 s on one H200.", "r²SCAN in our DFT code: both charges' relaxations, the points of both curves, and the searches for lower electronic states (168 atoms): 1,017 s on 32 vCPUs (AMD EPYC 9755).", "r²SCAN relaxation of the perfect supercell, and band edges in the primitive cell, in our DFT code (168 atoms): 18 s on 32 vCPUs (AMD EPYC)."]}